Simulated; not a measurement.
{"material": "amorphous Ni₄₀W₃₀B₂₀P₁₀", "nominal_atomic_percent": {"B": 20.0, "Ni": 40.0, "P": 10.0, "W": 30.0}, "how_its_cells_were_made": "The learned potential PET-MAD-S 1.6 cooled 6 melts of about 100 atoms (starting temperature 4000 to 4400 K) at 110 to 120 K/ps, with its pressure corrected to DFT's, to 45% of their starting temperature, and then to 300 K in a few ps. VASP, in r²SCAN at one k-point, without spin, then relaxed each glass's atoms and volume at 0 K. So fast a quench leaves more disorder than a real glass has, and the composition may really crystallise or unmix.", "cells": 6, "density": {"method": "The volume that VASP's r²SCAN gave after the learned potential's quench.", "known_error": "Against 31 measured amorphous metals it was 3% high on average, and its root-mean-square error in a change was 9%.", "g_per_cm3": 12.1}, "resistivity": {"method": "Calculated by the Kubo–Greenwood formula, in r²SCAN without spin, by our plane-wave PAW DFT code, at 500 eV on a shifted 3×3×3 mesh. The formula's delta function is broadened to a half-width of 0.1 eV at 1/e of its height. The cells' conductivities are averaged over the axes and then over the cells. The structure is VASP's relaxed one, with no thermal motion, so the temperature enters only by the Fermi function. Spin–orbit coupling, localisation beyond the cell, and a real sample's impurities, voids and surfaces are left out.", "known_error": "It narrowly missed our bar on 93 measured amorphous metals with under 40% of Mn, Fe and Co. It was about 10% low on average, and the root-mean-square error of the logarithm was 26% (32% among films), against 53% for one constant. By a split made afterwards, the 71 that are based on transition metals give 21% against 28%, with 83% of clearly different pairs in the right order, where our bar is 85%. All ten that measure over 300 µΩ cm came out at 0.4 to 0.7 of that. Only one of the 93 held nitrogen, and none was a boride or phosphide of an early transition metal.", "numerical_tests": "In tests on other cells, a 4×4×4 mesh moved seven resistivities by −2 to +7%. In PBEsol, 200 atoms moved three glasses' by about 1%, and raised a better conductor's by 19%. Our own sum on VASP's matrix elements agreed within 3% in three cells, in r²SCAN and PBEsol.", "cautions": ["Some of these results are doubtful; see the notes after them."], "at_300_k_microohm_cm": 184.0, "its_standard_error_over_the_cells": 3.0, "by_cell_microohm_cm": {"1": 185.0, "2": 191.0, "3": 176.0, "4": 179.0, "5": 185.0, "6": 191.0}, "at_other_broadenings_microohm_cm": {"0.05 eV": 191.0, "0.2 eV": 180.0, "0.4 eV": 170.0}, "notes_on_the_results": {"cautions": ["In cell 5, the program found no broadening at which the conductivity is level at 300 K.", "Among the checked alloys that were calculated at 100 to 200 µΩ cm, one constant did as well as this method (22%), so a small difference from another such alloy may not be real."]}}, "thermal_conductivity": {"method": "The electrons' part is from the same Kubo–Greenwood sums, in r²SCAN without spin, by our plane-wave PAW DFT code. The vibrations' part is by the harmonic theory of Allen and Feldman, in r²SCAN without spin, by our plane-wave PAW DFT code. That relaxed the atoms of cells 1 and 2 again, and found the force constants by perturbation theory, at 500 eV and Γ with the levels smeared by 0.2 eV. They were interpolated to 4×4×4 wavevectors, and the theory's delta function was given a standard deviation of 0.67 to 0.68 meV. The structure is frozen at every temperature. Anharmonicity and the long free paths of sound waves are left out.", "known_error": "It failed our check on 17 totals from laboratories, with a root-mean-square error of the logarithm of 44%, against 42% for a guess from one resistivity for all. Without one paper's three Fe–Sn films, whose values are indirect, those are 27 and 39%. By a split made afterwards, the seven non-magnetic ones, all bulk glasses of Zr or Pd, give 9 and 15%, but are too few to judge by. The electrons' part has the resistivity's error. In five non-magnetic glasses the vibrations' part was 0.4 to 0.8 of what the measured total leaves after the Wiedemann–Franz law. Only room temperature was compared.", "total_at_300_k_w_per_m_k": 4.49, "electrons_part_at_300_k_w_per_m_k": 3.96, "their_lorenz_number_v2_per_k2": 2.43e-08, "vibrations_part_at_300_k_w_per_m_k": 0.54, "total_by_temperature_w_per_m_k": {"100 K": 1.75, "150 K": 2.47, "200 K": 3.15, "250 K": 3.82, "300 K": 4.49, "400 K": 5.84, "500 K": 7.2, "600 K": 8.58}}, "thermopower": {"method": "The same Kubo–Greenwood sums, in r²SCAN without spin, by our plane-wave PAW DFT code.", "known_error": "It isn't converged in the mesh or the broadening, and halving or doubling that flipped its sign in about a third of 270 alloys. In three papers' nine glasses, eight of them based on Ca or Ga, its sign was right, and its root-mean-square error was 4 µV/K, against 6 for guessing zero. It didn't follow their changes with composition.", "at_300_k_microvolt_per_k": -0.2, "its_standard_error_over_the_cells": 2.0, "at_other_broadenings_microvolt_per_k": {"0.05 eV": -0.4, "0.2 eV": 0.4}}, "density_of_states": {"method": "Our sums over the same levels, in r²SCAN without spin, by our plane-wave PAW DFT code, each broadened by exp(−x²/s²) with s = 0.15 eV, and counting both spins.", "known_error": "It wasn't checked against measurements. A measured Sommerfeld coefficient is larger than the bare one, by the electrons' coupling to vibrations and spins.", "at_the_fermi_level_per_ev_and_atom": 0.53, "bare_sommerfeld_coefficient_mj_per_k2_and_mole_of_atoms": 1.3, "by_depth_below_the_fermi_level_per_ev_and_atom": {"0.5 eV": 0.74, "1 eV": 1.02, "1.5 eV": 1.25, "2 eV": 1.26, "2.5 eV": 1.28, "3 eV": 1.32, "3.5 eV": 1.22, "4 eV": 0.97, "4.5 eV": 0.73, "5 eV": 0.59, "5.5 eV": 0.47, "6 eV": 0.39, "6.5 eV": 0.36, "7 eV": 0.33, "7.5 eV": 0.29, "8 eV": 0.16}}, "thermodynamics": {"method": "Our harmonic sums over the modes of cells 1 and 2, in r²SCAN without spin, by our plane-wave PAW DFT code, at constant volume and with no part for electrons or spins.", "known_error": "They weren't checked against measurements. They leave out anharmonicity, expansion, the glass transition and the configurational entropy.", "heat_capacity_j_per_g_k": {"100 K": 0.141, "150 K": 0.189, "200 K": 0.22, "250 K": 0.24, "300 K": 0.254, "400 K": 0.27, "500 K": 0.279, "600 K": 0.284}, "vibrational_entropy_at_300_k_j_per_k_and_mole_of_atoms": 26.9, "zero_point_energy_mev_per_atom": 48.4}, "run_times": ["r²SCAN ground state and Kubo–Greenwood sums in our DFT code, 6 runs (100 atoms): 165 to 224 s each on 16 vCPUs (AMD EPYC).", "r²SCAN relaxation, perturbation theory and Allen–Feldman sums in our DFT code, 2 runs (100 atoms): 520 to 624 s each on 16 vCPUs (AMD EPYC)."]}